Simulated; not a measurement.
{"formula": "YNbO4", "space_group": "C2/c", "property": "surface energy and band edges", "of": {"face": "(1 1 -1)", "termination": "O, with Y at 0.20 Å beneath it as cut"}, "method": {"name": "r²SCAN on a slab, with HSE06 for the band edges that are marked so", "program": "dft", "known_error": "In our tests on ten faces, ionisation energies were on average 0.4 eV off in HSE06 and 0.8 in r²SCAN, and up to 1.1 and 1.7 too low (MgO), and seven faces' affinities 0.3 and 0.4 eV off on average, and up to 0.9 and 1.2; the surface energy is untested."}, "notes": ["The cut breaks 18.7 Y–O (2.31 to 2.38 Å) and 6.2 Nb–O (2.47 Å) bonds per nm², for the two new faces together.", "The slab is bare and stoichiometric. A learned potential (PET-OMat) chose its cut and starting positions, from which r²SCAN relaxed it, with its middle held. A reconstruction may have been missed.", "The remaining notes are on the crystal's structure and ground state.", "In a wide-gap oxide of Ti, V, Nb, Ta, Mo or W, the gap in r²SCAN is typically 0 to 15% below the measured edge of absorption, by our tests."], "caution": "Some of these results are doubtful; see the notes after them.", "structure": {"cell": {"a": 7.084, "b": 10.985, "c": 5.093, "beta": 131.81}, "sites": [["Y", "4e", 0, 0.1285, 0.25], ["Nb", "4e", 0, 0.6081, 0.25], ["O", "8f", 0.1604, 0.2896, 0.6617], ["O", "8f", 0.2469, 0.4675, 0.2017]], "relaxed_in": "r²SCAN", "starting_structure": "a measured one from the Crystallography Open Database", "slab": {"atoms": 60, "thickness_A": 23.1, "surface_cell": {"a": 5.29, "b": 6.54, "gamma": 112.2}}}, "values": {"surface_energy_J_per_m2": 1.29, "ionisation_energy_eV": 5.93, "electron_affinity_eV": 1.79, "ionisation_energy_hse06_eV": 6.65, "electron_affinity_hse06_eV": 1.41, "gap_at_face_eV": 4.14, "tensile_surface_stress_averaged_over_directions_N_per_m": 1.0, "outer_atoms_move_out_from_slab_middle_A": {"O": 0.07}}, "ground_state": {"method": "r²SCAN", "program": "dft", "energy_above_hull_meV_per_atom": 0, "magnetic_order": "none"}, "notes_on_the_results": {"notes": ["The surface stress isn't converged with thickness: a thinner slab gives 1.4 N/m."]}, "run_times": {"this_property": ["The learned potential PET-OMat, first guess at the structure, which DFT may not use (12 atoms): 9 s on 4 vCPUs (AMD EPYC).", "The learned potential PET-OMat, screening and relaxations of candidate slabs, 3 runs (at most 128 atoms): from 85 s (1 face) to 5.2 min (14 faces) on 16 vCPUs, summing to 8.2 min.", "r²SCAN relaxation in a fixed cell, 6 runs (cell with vacuum): from 23 s (24 atoms, 16 k-points, 5 steps) to 3.8 min (60 atoms, 12 k-points, 6 steps) on 16 vCPUs (AMD EPYC), summing to 11 min.", "r²SCAN single point, 7 runs: from 5 s (12 atoms, 80 k-points) to 17 s (24 atoms, 16 k-points, cell with vacuum) on 4 vCPUs (AMD EPYC), summing to 75 s.", "r²SCAN single point, 5 runs (16 k-points, cell with vacuum): from 9 s (36 atoms) to 65 s (60 atoms) on 16 vCPUs (AMD EPYC), summing to 2.6 min.", "r²SCAN single point with band energies, 3 runs (16 k-points, cell with vacuum): from 23 s (36 atoms, bands at 38 k-points) to 1.8 min (60 atoms, bands at 29 k-points) on 16 vCPUs, summing to 3.5 min.", "r²SCAN single point with band energies, 2 runs (12 atoms, 45 k-points, bands at 1 k-point): 4 s each on 4 vCPUs (AMD EPYC).", "HSE06 single point with band energies (12 atoms, 45 k-points, bands at 6 k-points): 56 s on 16 vCPUs (Intel Xeon).", "HSE06 single point, 3 runs (cell with vacuum): from 1.9 min (24 atoms, 9 k-points) to 12 min (36 atoms, 6 k-points) on 16 vCPUs, summing to 21 min.", "Together these used 13 vCPU-hours.", "These runs were for 3 cuts of its faces together."]}}